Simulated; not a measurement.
{"material": "amorphous SiO₂/largely crystalline HfO₂ with an oxide layer of 75% Ti and 25% Ta", "family": "dipole layers between amorphous silica and largely crystalline hafnia", "design": {"dopant": "Ti", "codopant": "Ta", "share": 25}, "added_cations_1e14_per_cm2": {"Ta": 1.81, "Ti": 5.44}, "method": "Learned potentials made this structure. NEP89 quenched the two films, and PET-MAD relaxed them, and then, with every mass set to 25 u, melted the middle of the stack at 5000 K, held it at 3200 K for 4.5 ps, cooled it to 1400 K in 9 ps and then to 100 K, and relaxed it. r²SCAN at 500 eV (PAW, Γ point, dipole correction) then relaxed it for up to 12 steps, towards 0.12 eV/Å. Atoms tagged 0 stayed where the potentials put them, and those tagged 2 moved as one body. The undoped stacks' and crystalline oxides' values were calculated beforehand in the DFT code, with the same PAW files. A threshold shift is the vacuum step of a blank, which is the same stack with a layer of HfO₂, less this stack's.", "check_against_measurements": "This method missed its check: for six elements, differences between mean shifts were 0.32 V off, where 0.25 was allowed and predicting no change gives 0.44. That supports a large change's direction, and not its size. The other quantities are unchecked. Measured with Ti alone, in other stacks: about +0.25 V for 1 nm of its oxide (Maeng et al., Applied Physics Letters 96, 082905, 2010).", "limits": "There is no silicon channel, gate metal or fixed charge, and the layer was put at the interface by hand. The potentials have no explicit long-range electrostatics. PET-MAD's energies favour large dipoles more than r²SCAN's do, so it probably exaggerates differences between layers. The slab's free faces can set its gap. The melt's height is fixed by an assumed volume for each oxide, which the added thickness mostly repeats.", "note": "This is one small glass. Its step scatters from glass to glass by 0.6 to 1.2 V, depending on the layer, so only the mean of many is a prediction. A state's shares are as the DFT code divides it among the atoms, and another division would give other shares.", "zero_of_the_shifts": "The blank only adds HfO₂ to HfO₂, which should shift nothing, yet its vacuum step lies 0.26 ± 0.05 V from that of the stack with no layer, for an unknown cause. So the zero of these shifts is unsure by about that much, and those from the blank were mostly more negative than the measured ones.", "threshold_shift_of_all_cells_V": {"mean": -0.002, "standard_error": 0.066, "cells": 128, "mean_from_the_stack_with_no_layer": 0.263}, "r2SCAN": {"vacuum_step_hafnia_less_silica_eV": -1.902, "slab_gap_eV": 3.046, "highest_filled_state_shares": {"Si": 0.0, "O": 0.94, "Hf": 0.05, "Ti": 0.0, "Ta": 0.0}, "lowest_empty_state_shares": {"Si": 0.0, "O": 0.19, "Hf": 0.02, "Ti": 0.78, "Ta": 0.01}, "threshold_shift_V": -0.073, "largest_force_left_eV_per_angstrom": 0.107, "dopants": {"Ta": {"effective_coordination_number": 4.28, "oxygen_bond_angstrom": 1.89, "share_of_its_oxygens_on_Si": 0.1, "share_of_its_oxygens_on_Hf": 0.4}, "Ti": {"effective_coordination_number": 4.32, "oxygen_bond_angstrom": 1.866, "share_of_its_oxygens_on_Si": 0.46, "share_of_its_oxygens_on_Hf": 0.38}}, "Si_O_Si_bridges": 42, "oxygens_on_one_Si": 12, "O_O_bonds": 0}, "structure_from_the_learned_potentials": {"cell_angstrom": [10.5, 10.5, 29.0], "elements": "Si Si O O O Si O Si Si O O Si O O Si O O O O O O Si O O Si Si Si Si O O O Si O O O O Si O Si O O O O O Si O O O Si O O Si O Si O O Si O O O Si O Si O O O O O Si O Si O O O O Hf O Hf O Hf O O Hf O Hf Hf O O Hf O O O Hf O Hf O Hf O O O Hf O Hf O Hf Hf O Hf O O O O O O O O O O O O Hf O O O O Hf Hf O O Hf O O O Hf Hf Hf O Hf O O Hf O O O O O O Ti O O O Ti O O O Ti O O O O O O O Ti O Ta Ti Ta Ti", "tags": "0110110001000111101101101011110110011101111111001001001110100000110001002121111122221222211212122111112211122121112121212212121212222122211122111111111111111111111111111", "positions_angstrom": [[5.265, 9.789, 6.096], [7.537, 5.75, 9.066], [0.063, 5.4, 13.247], [4.364, 3.748, 6.5], [8.502, 5.109, 10.193], [0.774, 4.114, 12.552], [2.082, 4.79, 7.151], [4.171, 7.804, 8.109], [0.012, 1.104, 6.822], [4.555, 10.215, 11.277], [4.382, 6.175, 7.828], [0.307, 8.926, 5.831], [2.952, 1.602, 7.305], [0.725, 5.05, 18.075], [9.947, 7.655, 10.919], [6.425, 2.59, 16.073], [6.665, 5.669, 12.17], [5.263, 8.869, 7.473], [7.297, 3.51, 13.462], [6.038, 8.24, 11.794], [6.665, 4.502, 8.621], [4.585, 8.604, 11.173], [1.806, 2.935, 9.036], [0.81, 10.486, 5.934], [5.541, 9.065, 15.404], [8.231, 9.89, 6.068], [3.345, 8.123, 13.77], [7.05, 7.049, 11.45], [2.314, 4.391, 12.156], [6.938, 8.77, 14.642], [0.596, 0.721, 8.32], [6.343, 4.112, 12.296], [10.493, 3.743, 11.179], [3.448, 6.298, 5.46], [4.139, 8.991, 5.169], [8.04, 6.324, 14.444], [3.214, 0.607, 11.298], [6.518, 3.238, 10.912], [2.056, 1.378, 8.638], [3.491, 7.968, 12.168], [9.38, 8.357, 9.592], [1.81, 8.452, 14.107], [6.71, 6.867, 9.866], [4.803, 4.016, 12.766], [10.08, 4.883, 10.134], [3.54, 2.137, 11.566], [1.498, 8.148, 5.04], [10.365, 4.466, 8.627], [7.536, 2.932, 14.947], [6.758, 9.815, 5.409], [2.825, 8.132, 7.25], [5.679, 3.552, 9.525], [8.307, 6.558, 7.92], [2.994, 7.885, 5.643], [4.171, 8.074, 9.693], [2.68, 0.47, 9.774], [3.682, 3.722, 11.633], [8.932, 0.849, 6.459], [0.553, 8.58, 11.582], [9.318, 9.075, 5.142], [3.603, 5.219, 6.72], [0.397, 2.699, 6.712], [4.455, 2.186, 7.107], [5.073, 0.924, 6.27], [4.296, 4.202, 10.169], [0.255, 6.297, 10.513], [5.297, 2.321, 8.506], [10.45, 8.149, 7.249], [1.056, 3.74, 7.821], [3.746, 4.848, 18.204], [9.045, 8.014, 8.079], [8.076, 9.159, 7.501], [2.132, 5.681, 23.9], [3.947, 9.756, 18.462], [9.128, 5.681, 23.897], [9.139, 8.713, 18.667], [5.282, 4.921, 16.243], [3.848, 5.918, 19.899], [0.354, 0.454, 14.725], [7.218, 0.845, 19.996], [9.121, 2.872, 23.956], [2.127, 0.431, 23.906], [0.379, 1.723, 23.534], [0.383, 0.469, 21.951], [8.937, 3.257, 18.608], [9.135, 9.56, 22.437], [9.133, 0.432, 23.908], [0.378, 3.195, 22.148], [3.88, 6.971, 23.533], [9.245, 1.475, 17.048], [7.489, 7.585, 18.295], [5.63, 8.121, 23.96], [7.344, 6.038, 19.725], [5.626, 0.43, 23.893], [2.078, 8.884, 18.487], [7.388, 0.464, 21.95], [2.131, 4.308, 22.429], [9.16, 4.614, 20.159], [2.103, 4.592, 20.274], [2.262, 1.899, 19.952], [5.57, 3.725, 17.828], [5.758, 9.776, 20.258], [9.126, 4.306, 22.431], [7.366, 5.717, 21.95], [0.446, 6.1, 19.852], [3.98, 0.823, 19.83], [9.15, 9.882, 20.337], [5.623, 4.311, 22.433], [2.132, 2.873, 23.957], [9.166, 7.121, 20.056], [2.13, 8.123, 23.959], [0.36, 7.63, 18.244], [2.039, 9.915, 20.287], [5.584, 1.845, 20.351], [7.385, 8.441, 22.148], [8.951, 1.932, 20.125], [5.625, 5.679, 23.911], [9.084, 9.167, 16.58], [3.868, 0.462, 21.945], [0.326, 2.669, 18.78], [5.631, 9.552, 22.43], [5.623, 2.871, 23.957], [2.237, 7.19, 19.891], [3.881, 8.438, 22.14], [9.648, 8.82, 13.809], [3.875, 1.722, 23.526], [2.261, 3.319, 18.449], [3.877, 3.185, 22.132], [5.641, 4.706, 20.166], [7.379, 6.97, 23.535], [0.383, 8.441, 22.138], [0.385, 5.718, 21.946], [7.373, 3.191, 22.138], [0.364, 0.996, 20.002], [0.383, 6.975, 23.528], [2.132, 9.559, 22.431], [3.884, 5.714, 21.949], [5.786, 8.816, 18.336], [7.462, 10.171, 18.322], [2.748, 7.279, 17.238], [7.376, 1.725, 23.529], [9.135, 8.121, 23.96], [4.116, 2.317, 18.239], [7.436, 4.718, 18.206], [7.127, 2.165, 18.291], [5.207, 7.881, 16.513], [2.272, 5.259, 15.862], [7.476, 0.954, 16.788], [2.179, 0.118, 12.411], [4.337, 9.299, 14.37], [3.922, 6.756, 14.427], [0.794, 9.598, 13.025], [1.732, 2.167, 16.756], [0.395, 2.929, 13.581], [5.362, 7.168, 19.464], [9.434, 5.314, 14.672], [5.94, 10.293, 16.411], [8.591, 7.396, 11.788], [8.753, 3.828, 15.574], [9.928, 0.514, 12.313], [8.085, 1.394, 14.714], [10.116, 6.648, 15.772], [1.912, 9.839, 16.663], [9.764, 1.487, 13.664], [0.292, 10.284, 18.4], [8.656, 8.112, 15.078], [3.984, 6.153, 16.115], [0.674, 0.69, 16.585], [1.199, 6.309, 16.785]]}, "structure_after_r2SCAN": {"cell_angstrom": [10.5, 10.5, 29.0], "elements": "Si Si O O O Si O Si Si O O Si O O Si O O O O O O Si O O Si Si Si Si O O O Si O O O O Si O Si O O O O O Si O O O Si O O Si O Si O O Si O O O Si O Si O O O O O Si O Si O O O O Hf O Hf O Hf O O Hf O Hf Hf O O Hf O O O Hf O Hf O Hf O O O Hf O Hf O Hf Hf O Hf O O O O O O O O O O O O Hf O O O O Hf Hf O O Hf O O O Hf Hf Hf O Hf O O Hf O O O O O O Ti O O O Ti O O O Ti O O O O O O O Ti O Ta Ti Ta Ti", "tags": "0110110001000111101101101011110110011101111111001001001110100000110001002121111122221222211212122111112211122121112121212212121212222122211122111111111111111111111111111", "positions_angstrom": [[5.265, 9.789, 6.096], [7.553, 5.738, 9.075], [0.229, 5.452, 13.297], [4.364, 3.748, 6.5], [8.52, 5.096, 10.193], [0.795, 4.113, 12.568], [2.082, 4.79, 7.151], [4.171, 7.804, 8.109], [0.012, 1.104, 6.822], [4.57, 10.157, 11.291], [4.382, 6.175, 7.828], [0.307, 8.926, 5.831], [2.952, 1.602, 7.305], [0.886, 4.987, 18.462], [9.986, 7.661, 10.942], [6.593, 2.622, 16.366], [6.824, 5.618, 12.301], [5.263, 8.869, 7.473], [7.097, 3.346, 13.606], [6.097, 8.196, 11.839], [6.665, 4.502, 8.621], [4.635, 8.545, 11.218], [1.799, 2.932, 9.04], [0.81, 10.486, 5.934], [5.734, 9.022, 15.673], [8.231, 9.89, 6.068], [3.525, 8.136, 13.936], [7.117, 7.001, 11.52], [2.31, 4.317, 12.083], [7.146, 8.617, 15.003], [0.596, 0.721, 8.32], [6.338, 4.092, 12.37], [10.45, 3.758, 11.234], [3.448, 6.298, 5.46], [4.139, 8.991, 5.169], [8.34, 6.285, 14.562], [3.266, 0.6, 11.299], [6.502, 3.262, 10.948], [2.056, 1.378, 8.638], [3.632, 7.926, 12.328], [9.4, 8.34, 9.602], [2.003, 8.568, 14.225], [6.734, 6.81, 9.942], [4.77, 4.128, 12.735], [10.096, 4.882, 10.144], [3.681, 2.114, 11.567], [1.498, 8.148, 5.04], [10.365, 4.466, 8.627], [7.557, 2.882, 15.076], [6.758, 9.815, 5.409], [2.825, 8.132, 7.25], [5.689, 3.551, 9.529], [8.307, 6.558, 7.92], [2.994, 7.885, 5.643], [4.185, 8.036, 9.723], [2.695, 0.493, 9.788], [3.707, 3.71, 11.591], [8.932, 0.849, 6.459], [0.567, 8.581, 11.67], [9.318, 9.075, 5.142], [3.603, 5.219, 6.72], [0.397, 2.699, 6.712], [4.455, 2.186, 7.107], [5.073, 0.924, 6.27], [4.291, 4.202, 10.126], [0.278, 6.295, 10.525], [5.297, 2.321, 8.506], [10.45, 8.149, 7.249], [1.056, 3.74, 7.821], [3.912, 4.753, 18.6], [9.045, 8.014, 8.079], [8.076, 9.159, 7.501], [2.296, 5.664, 24.281], [4.102, 9.71, 18.822], [9.291, 5.664, 24.278], [9.297, 8.66, 19.001], [5.419, 4.967, 16.603], [4.018, 5.846, 20.271], [0.546, 0.498, 15.009], [7.381, 0.774, 20.341], [9.284, 2.854, 24.337], [2.29, 0.413, 24.287], [0.542, 1.705, 23.915], [0.546, 0.452, 22.332], [9.094, 3.218, 19.066], [9.298, 9.543, 22.818], [9.296, 0.415, 24.289], [0.542, 3.178, 22.529], [4.043, 6.953, 23.913], [9.403, 1.384, 17.307], [7.635, 7.542, 18.658], [5.793, 8.103, 24.34], [7.479, 6.01, 20.098], [5.789, 0.413, 24.274], [2.237, 8.83, 18.834], [7.551, 0.446, 22.331], [2.294, 4.291, 22.81], [9.315, 4.576, 20.561], [2.257, 4.555, 20.657], [2.43, 1.851, 20.33], [5.73, 3.685, 18.114], [5.927, 9.726, 20.606], [9.289, 4.289, 22.812], [7.529, 5.7, 22.331], [0.621, 6.07, 20.225], [4.157, 0.782, 20.195], [9.315, 9.834, 20.69], [5.786, 4.293, 22.814], [2.296, 2.856, 24.338], [9.322, 7.075, 20.402], [2.293, 8.106, 24.339], [0.522, 7.562, 18.608], [2.171, 9.868, 20.647], [5.763, 1.795, 20.71], [7.548, 8.424, 22.528], [9.1, 1.877, 20.524], [5.789, 5.661, 24.292], [9.337, 9.024, 16.892], [4.031, 0.444, 22.326], [0.468, 2.599, 19.151], [5.794, 9.535, 22.81], [5.786, 2.854, 24.338], [2.416, 7.146, 20.236], [4.044, 8.42, 22.52], [9.84, 8.807, 14.073], [4.038, 1.704, 23.907], [2.422, 3.245, 18.828], [4.04, 3.168, 22.513], [5.81, 4.701, 20.607], [7.543, 6.953, 23.915], [0.546, 8.424, 22.518], [0.548, 5.701, 22.326], [7.536, 3.174, 22.519], [0.53, 0.923, 20.362], [0.546, 6.957, 23.909], [2.295, 9.542, 22.812], [4.048, 5.697, 22.329], [5.938, 8.766, 18.658], [7.625, 10.12, 18.624], [2.893, 7.209, 17.574], [7.539, 1.707, 23.909], [9.298, 8.104, 24.341], [4.292, 2.255, 18.6], [7.575, 4.668, 18.594], [7.291, 2.122, 18.619], [5.314, 7.893, 16.815], [2.434, 5.184, 16.223], [7.627, 0.965, 17.081], [2.218, 0.156, 12.428], [4.587, 9.242, 14.563], [3.981, 6.762, 14.689], [0.902, 9.588, 13.109], [1.887, 2.067, 17.146], [0.429, 2.986, 13.674], [5.502, 7.121, 19.785], [9.702, 5.25, 14.79], [6.134, 10.281, 16.647], [8.651, 7.402, 11.836], [8.851, 3.769, 15.52], [9.997, 0.502, 12.628], [8.156, 1.349, 14.953], [10.336, 6.537, 16.019], [2.054, 9.727, 16.978], [9.899, 1.48, 13.988], [0.45, 10.232, 18.736], [8.912, 8.025, 15.345], [4.101, 6.169, 16.382], [0.839, 0.599, 16.889], [1.347, 6.223, 17.148]]}, "run_times": ["melt and quench of 2 cells with the learned potential PET-MAD, 64 runs (169 atoms): 2,321 to 8,262 s each on 4 vCPUs (AMD EPYC, Intel Xeon).", "r²SCAN relaxation, 128 runs (169 atoms): 108 to 1,834 s each on 16 vCPUs (AMD EPYC, Intel Xeon).", "HSE06 single point, 4 runs (169 atoms): 456 to 996 s each on 16 vCPUs (AMD EPYC, Intel Xeon)."]}